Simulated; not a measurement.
{"formula": "PrPt2", "space_group": "Fd-3m", "property": "relaxed structure and ground state", "method": {"name": "MS2", "program": "VASP 6.6.1", "in_general": "The crystal is relaxed with density functional theory in VASP, a plane-wave PAW code, using MS2, a meta-GGA functional, with spin. DFT starts from a learned potential's guess (PET-MAD or PET-OMat) where that lies near the starting structure, and from the starting structure too where the guess goes far. A few collinear magnetic orders are tried wherever a moment survives, and the relaxation keeps the starting symmetry unless such an order lowers it. All this is at 0 K, for perfectly ordered crystals, without zero-point energy, spin–orbit coupling, a Hubbard U or long-range dispersion forces. VASP gives the energies, forces and stresses, and our own optimiser moves the atoms and the cell, with the stress corrected for the finite cutoff. In our tests, runs on one structure settled in states up to 0.17 eV per atom apart, and volumes were up to 8% too small.", "caveats": ["Holding 4f in the core can leave false steps in formation energy against La and Lu, which keep it in the valence. We haven't measured them in MS2. A frozen 4f shell overstates the lanthanides' contraction. In our r²SCAN tests against measured cells, insulators' volumes were typically 2% too large with Pr or Nd and 1 to 2% too small with Dy to Tm, against 0.5% too large with Y, La or Lu.", "Our PAW files hold the 4f electrons of Pr in the core, as those of a trivalent ion, so its 4f moments and levels are left out unless a method treats that shell by name."]}, "notes": ["Pr is calculated as trivalent, with its 4f electrons held in the core, so their moment and levels are left out.", "Holding 4f in the core can leave false steps in formation energy against La and Lu, which keep it in the valence. We haven't measured them in MS2. A frozen 4f shell overstates the lanthanides' contraction. In our r²SCAN tests against measured cells, insulators' volumes were typically 2% too large with Pr or Nd and 1 to 2% too small with Dy to Tm, against 0.5% too large with Y, La or Lu."], "values": {"volume_Å3_per_atom": 19.09, "density_g_per_cm3": 15.4, "formation_energy_eV_per_atom": -1.035, "band_gap_eV": 0.0, "magnetic_order_without_4f_moments": "none"}, "structure": {"origin_choice": 2, "cell": {"a": 7.709}, "sites": [["Pr", "8a", 0.125, 0.125, 0.125], ["Pt", "16d", 0.5, 0.5, 0.5]], "relaxed_in": "MS2", "starting_structure": "a measured one from the Crystallography Open Database", "before_relaxation": {"space_group": "Fd-3m", "origin_choice": 2, "cell": {"a": 7.709}, "sites": [["Pr", "8a", 0.125, 0.125, 0.125], ["Pt", "16d", 0.5, 0.5, 0.5]]}}, "measured": ["Measured at an unlisted temperature: a = 7.709 Å (Cryst. Electr. Field Eff. f-Electron Magn., Proc. 4th Int. Conf. 1981, 13, 1982; COD 1538203). The relaxed volume is the same."], "notes_on_the_results": {"notes": ["Relaxed PrPt₂: space group Fd-3m, 6 atoms in the primitive cell, 19.09 Å³ per atom, 15.40 g/cm³", "Neighbours: Pr has 12 Pt at 3.20 Å and 4 Pr at 3.34 Å. Pt has 6 Pt at 2.73 Å and 6 Pr at 3.20 Å [icosahedron].", "Formation energy: −1.035 eV per atom, from double hcp Pr (space group P6_3/mmc) and fcc Pt (space group Fm-3m).", "Magnetism: no moments. No lower state came from starting with parallel spins. Pr's 4f moment is left out, since its 4f electrons are held in the core.", "Band gap (MS2): none, so it is a metal. Its electrons could fill whole bands, but these overlap the next by at least 0.78 eV. The density of states at the Fermi level, averaged over about 0.1 eV, is 0.28 per eV per atom."]}, "run_times": {"this_calculation": ["The learned potential PET-OMat, first guess at the structure, which DFT may not use (6 atoms): 7 s on 4 vCPUs (Intel Xeon).", "VASP, MS2 single point, 4 runs (6 atoms): from 53 s (4×4×4 k-mesh, spin-polarised, light settings) to 2.3 min (432 k-points) on 4 vCPUs, summing to 6.4 min.", "The learned potential PET-OMat, finite-difference Hessian to precondition DFT's relaxation (6 atoms): 10 s on 4 vCPUs (AMD EPYC).", "VASP, MS2 relaxation (6 atoms, 6×6×6 k-mesh, 3 steps): 7.7 min on 4 vCPUs (AMD EPYC).", "VASP, MS2 single point with band energies (6 atoms, 7×7×7 k-mesh, bands at 202 k-points): 8.1 min on 4 vCPUs (Intel Xeon).", "Together these used 90 vCPU-minutes."]}}